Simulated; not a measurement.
{"formula": "Rb2PtSe2", "space_group": "Immm", "property": "infrared spectrum", "method": {"name": "r²SCAN+rVV10, from the harmonic vibrations at Γ and the Born charges, with the response to a field in r²SCAN", "program": "dft", "known_error": "In our tests of r²SCAN on 200 measured infrared and Raman lines of 41 crystals, half of the frequencies were within 1.6% and nine in ten within 7%, soft ones worst, but no intensity was compared with a measurement."}, "notes": ["By symmetry, the optical modes are 2Ag + B1g + B2g + 2B3g, seen in Raman spectra alone; and 2B1u + 2B2u + 2B3u, seen in infrared spectra alone.", "Only a few kinds of bond are examined in naming a mode's motion, so it may also stretch others.", "The lines are at their harmonic, transverse frequencies. Stability away from Γ wasn't calculated. Intensities are areas, averaged over directions and for a mole of the formula as it's written. A relative one has the largest as 100, and is null where symmetry forbids the line. Brackets give the direction of the field that is absorbed. Only the main shares of the kinetic energy are given.", "The values leave out spin–orbit coupling.", "The remaining notes are on the crystal's structure and ground state.", "The gap in r²SCAN+rVV10 is typically 20 to 30% too narrow, by our tests."], "caution": "The crystal's structure or ground state is in some doubt; see the notes after the results.", "structure": {"cell": {"a": 3.78, "b": 7.55, "c": 10.059}, "sites": [["Rb", "4i", 0, 0, 0.3031], ["Pt", "2b", 0, 0.5, 0.5], ["Se", "4g", 0, 0.215, 0]], "relaxed_in": "r²SCAN+rVV10", "starting_structure": "a calculated one from the Materials Project"}, "values": {"infrared_active_lines": 6, "strongest_line_cm-1": 215, "its_intensity_km_per_mol": 137, "total_intensity_km_per_mol": 308, "highest_polar_longitudinal_frequency_cm-1": 230, "lines": [{"frequency_cm-1": 52, "symmetry": "B3g", "relative_intensity": null, "raman_active": true, "kinetic_energy": "Rb 51%, Se 49%"}, {"frequency_cm-1": 59, "symmetry": "B2g", "relative_intensity": null, "raman_active": true, "kinetic_energy": "Rb 100%"}, {"frequency_cm-1": 69, "symmetry": "B3u (∥ a)", "relative_intensity": 21, "raman_active": false, "kinetic_energy": "Rb 67%, Pt 21%"}, {"frequency_cm-1": 74, "symmetry": "B2u (∥ b)", "relative_intensity": 31, "raman_active": false, "kinetic_energy": "Rb 67%, Pt 24%"}, {"frequency_cm-1": 93, "symmetry": "B1u (∥ c)", "relative_intensity": 29, "raman_active": false, "kinetic_energy": "Pt 51%, Rb 49%"}, {"frequency_cm-1": 95, "symmetry": "Ag", "relative_intensity": null, "raman_active": true, "kinetic_energy": "Rb 97%"}, {"frequency_cm-1": 108, "symmetry": "B3g", "relative_intensity": null, "raman_active": true, "kinetic_energy": "Se 51%, Rb 49%"}, {"frequency_cm-1": 136, "symmetry": "B1u (∥ c)", "relative_intensity": 21, "raman_active": false, "kinetic_energy": "Se 69%, Rb 19%"}, {"frequency_cm-1": 181, "symmetry": "B1g", "relative_intensity": null, "raman_active": true, "kinetic_energy": "Se 100%", "motion": "stretches Pt–Se"}, {"frequency_cm-1": 214, "symmetry": "B2u (∥ b)", "relative_intensity": 23, "raman_active": false, "kinetic_energy": "Se 61%, Pt 38%", "motion": "stretches Pt–Se"}, {"frequency_cm-1": 215, "symmetry": "Ag", "relative_intensity": null, "raman_active": true, "kinetic_energy": "Se 97%", "motion": "stretches Pt–Se"}, {"frequency_cm-1": 215, "symmetry": "B3u (∥ a)", "relative_intensity": 100, "raman_active": false, "kinetic_energy": "Se 58%, Pt 42%", "motion": "stretches Pt–Se"}]}, "ground_state": {"method": "r²SCAN+rVV10", "program": "dft", "energy_above_hull_meV_per_atom": 0, "magnetic_order": "none"}, "notes_on_the_results": {"notes": ["The Born charges, as means over directions and each element's atoms, are 1.22 for Rb, 0.40 for Pt and −1.42 for Se. A line's dipole needn't follow from the mean Born charges, since their principal values run from −1.19 to 2.28 for Pt and from −2.16 to −0.81 for Se.", "The remaining notes are on the crystal's structure and ground state.", "Learned potentials relaxed some other structures of this formula and put them higher, and DFT didn't calculate them, so one may still be lower."]}, "run_times": {"this_property": ["r²SCAN+rVV10 finite-difference Γ-point phonons with their ground state (5 atoms, 135 k-points): 22 s on 16 vCPUs (AMD EPYC).", "r²SCAN DFPT permittivity and Born charges with their ground state (5 atoms, 135 k-points, further k-points of its own for the field's response): 16 s on 16 vCPUs (AMD EPYC).", "Together these used 10 vCPU-minutes."]}}